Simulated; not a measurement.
{"formula": "Ba3Ag2Zn3", "space_group": "Cmcm", "property": "relaxed structure and formation energy", "method": {"name": "r²SCAN", "program": "dft", "known_error": "On alloys and other crystals with few anions or none in our tests, it missed measured formation enthalpies by 0.05 eV per atom and volumes by 1.5% on average. Its competing phases and elements may have used any of our builds. Put on one zero, their energies agreed within 0.13 meV per atom in nine of ten, but about one magnetic run in fifty ended in another state."}, "notes": ["A learned potential took the relaxation's first steps, and DFT finished it. No distortion of lower symmetry was looked for, except any that an order of spins or orbitals brings, so the crystal may be unstable against one.", "The hull is built from a list of measured and predicted phases of these elements, in the same method. Most of those were relaxed by a learned potential and then loosely by DFT, which in a few left the potential's cell as it was.", "In our tests the cohesive energies of 22 transition metals missed by 0.4 eV per atom on average, and a compound carries its elements' errors in proportion.", "The states at the Fermi level are averaged over about 0.1 eV.", "A label such as Ba1 counts that element's sites, in the structure's order.", "The formation energy is relative to bcc Ba, fcc Ag and hcp Zn.", "Our list of phases has no other structure of this formula, so none was compared."], "values": {"formation_energy_eV_per_atom": -0.222, "energy_above_hull_meV_per_atom": 33, "cohesive_energy_eV_per_atom": 2.26, "band_gap_eV": 0.0, "states_at_fermi_level_per_eV_per_atom": 0.76, "unenhanced_sommerfeld_coefficient_mJ_per_K2_per_mol_of_atoms": 1.78, "density_g_per_cm3": 5.55, "volume_Å3_per_atom": 30.81, "magnetic_order": "none", "dimensions_of_bonding": 3, "is_polar": false, "nearest_neighbours_Å": {"Zn–Zn": 2.57, "Ag–Zn": 2.74, "Ba–Zn": 3.4, "Ba–Ag": 3.47}, "neighbours": {"Ba1": "5 Zn (2 at 3.40, 2 at 3.42 and 1 at 3.59 Å), 4 Ag at 3.47 Å and 6 Ba (2 at 4.41 and 4 at 4.42 Å)", "Ba2": "4 Ag (2 at 3.49, 1 at 3.51 and 1 at 3.57 Å), 7 Zn at 3.50 to 3.75 Å and 3 Ba (1 at 4.41 and 2 at 4.42 Å)", "Ag": "3 Zn (2 at 2.74 and 1 at 2.80 Å) and 6 Ba at 3.47 to 3.57 Å", "Zn1": "2 Ag at 2.80 Å (115° apart) and 7 Ba (2 at 3.40, 1 at 3.59 and 4 at 3.75 Å)", "Zn2": "1 Zn at 2.57 Å, 2 Ag at 2.74 Å and 6 Ba at 3.42 to 3.58 Å"}, "lowest_mixture_of_other_formulas": [{"formula": "BaAg", "space_group": "Pnma", "share_of_atoms": 0.5, "formation_energy_eV_per_atom": -0.267, "structure_is_from": "the Materials Project"}, {"formula": "BaZn5", "space_group": "Cmcm", "share_of_atoms": 0.321, "formation_energy_eV_per_atom": -0.26, "structure_is_from": "the Materials Project"}, {"formula": "Ba2Zn3", "space_group": "Immm", "share_of_atoms": 0.179, "formation_energy_eV_per_atom": -0.215, "structure_is_from": "Alexandria"}], "energy_above_that_mixture_meV_per_atom": 33}, "structure": {"cell": {"a": 4.724, "b": 12.067, "c": 17.293}, "sites": [["Ba", "4c", 0, 0.0722, 0.25], ["Ba", "8f", 0, 0.3603, 0.0929], ["Ag", "8f", 0, 0.35, 0.6134], ["Zn", "4c", 0, 0.7745, 0.25], ["Zn", "8f", 0, 0.076, 0.0522]], "relaxed_in": "r²SCAN", "before_relaxation": {"source": "a calculated one from the Alexandria database", "space_group": "Cmcm", "cell": {"a": 4.788, "b": 12.107, "c": 17.404}, "sites": [["Ba", "4c", 0, 0.0777, 0.25], ["Ba", "8f", 0, 0.3644, 0.0932], ["Ag", "8f", 0, 0.3454, 0.6128], ["Zn", "4c", 0, 0.7815, 0.25], ["Zn", "8f", 0, 0.0791, 0.0521]]}}, "notes_on_the_results": {"notes": ["The relaxed crystal is itself among the listed phases, one from Alexandria.", "No lower state came from starting with parallel or opposed spins."]}, "run_times": {"relaxation_and_ground_state": ["The learned potential PET-MAD, first guess at the structure, which DFT may not use (16 atoms): 11 s on 4 vCPUs (AMD EPYC).", "r²SCAN single point, 8 runs (16 atoms): from 14 s (96 k-points, light settings) to 2.1 min (96 k-points, spin-polarised, light settings) on 4 vCPUs, summing to 9.5 min.", "r²SCAN single point, 3 runs (spin-polarised, light settings): from 4 s (16 atoms, 96 k-points) to 4 s (32 atoms, 48 k-points) on one H100 GPU, summing to 12 s.", "r²SCAN relaxation (16 atoms, 96 k-points, 5 steps): 50 s on 4 vCPUs (AMD EPYC 9R45).", "r²SCAN single point with band energies (16 atoms, 120 k-points, bands at 112 k-points): 85 s on 4 vCPUs (Intel Xeon 6975P-C).", "Together these used 48 vCPU-minutes and 12 s of an H100."]}}